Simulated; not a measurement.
{"molecule": "SiH3(Me-amd)", "what": "The cross section and rate for the ionisation of (N,N'-dimethylacetamidinato)silane by electrons, with its polarisability, in the gas", "formula": "C4H12N2Si", "ligands": {"Me-amd": "N,N'-dimethylacetamidinato"}, "about": "Each species is calculated as one molecule in vacuum, in its lowest form found. Molecules are chosen to fill series, and some have never been made.", "series": ["The ions of Si(Me-amd)X3, in the gas", "The ions of SiH3X, in the gas"], "method": {"structure": "The lowest form found of the neutral, a singlet, from starts that the learned potential OrbMol-v2 proposed. It was relaxed in ωB97X-D3(BJ), in PySCF.", "cross_section": "The binary-encounter-Bethe (BEB) model of Kim and Rudd (Phys. Rev. A 50, 3954), a formula with no fitted constant, on the binding and kinetic energies of Hartree–Fock orbitals from PySCF 2.15.1. Those are in def2-TZVP. The level with the largest share (99%) of the orbital that ωB97X-D3(BJ)'s ion lacks is moved to ωB97M-V's vertical ionisation energy, as is any that lies above that, and the others keep Hartree–Fock's energies, which are often too deep. The rates depend strongly on those levels, so they're rougher than the peak. It's the total over all the ions that a collision gives, but leaves out excitation followed by autoionisation. Orbitals of like energies are listed together. Atoms beyond Ne have that basis uncontracted, and SBKJC core potentials, after Huo and Kim (Chem. Phys. Lett. 319, 576). Ionisation from those cores is left out.", "on_G₀W₀'s_levels": "The same sum, on ωB97X-D3(BJ)'s orbitals in that basis, with their binding energies from PySCF's G₀W₀ (density-fitted, by analytic continuation), and with no level moved. Each estimates a band of the photoelectron spectrum, without spin–orbit coupling, though beyond about 20 eV a real band often breaks up into satellites. Levels that DFT puts deeper than 40 eV only keep DFT's energies, and are marked so. A level's make-up is Löwdin's, in the free atoms' orbitals.", "dipole_and_polarisability": "ωB97M-V without its VV10 term, in PySCF, with all electrons in x2c-TZVPPall and diffuse functions. The polarisability is the electronic part alone, from the dipole in small static fields."}, "checks_against_measurements": ["On 13 measured peak cross sections of main-group molecules (etchants, CO2 and halides of Si, Ga, Ge and Sn), BEB on Hartree–Fock's levels is off by a mean of 1.54 Å² (20.6%), and it misses the limits that were set beforehand (20% in values, 50% in their differences, and 85% of those with the right sign). Its mean signed error is -9.8%, and its largest is 3.71 Å². Its differences between related molecules are 38% off, and 10 of the 11 that are clearly not zero have the right sign. On those 13, BEB on G₀W₀'s levels is off by 22.7%, and misses the limits too. On 7 more (alcohols, oxides of nitrogen and C2H2), which are too few to judge, the two are off by 12.5% and 20.6%, or 16.1% and 19.5% with a rough value for SiMe4.", "The rates, and the cross sections away from the peak, aren't checked.", "On 240 measured photoelectron bands up to 20 eV, of 50 small closed-shell molecules with no metal (matched in order), G₀W₀ is off by a mean of 0.24 eV (1.6%) and at most 1.0 eV, which passes the limit of 3% that was set beforehand. On 58 measured first bands of closed shells, many with heavy atoms, G₀W₀ is off by a mean of 0.15 eV (1.3%) and at most 0.5 eV, which passes the limit of 3% that was set beforehand. Radicals' aren't checked.", "On 16 measured polarisabilities (of hydrides, halides, three metallocenes and OsO4), ωB97M-V is off by a mean of 0.31 Å³ (3.6%), which passes the limit of 6% that was set beforehand, as do its trends. It had no case like this one, so this counts as unchecked."], "vertical_ionisation_energy_eV": {"ωB97M-V": 8.18, "PBE0-D3(BJ)": 8.02, "r²SCAN-D4": 7.93, "B2GP-PLYP-D3(BJ)": 8.24, "CCSD(T)": 8.29}, "Hartree–Fock_orbitals_[binding_eV,kinetic_eV,electrons]": [[9.1, 43.1, 2, "moved to the ionisation energy"], [10.6, 43.3, 2], [11.9, 25.5, 2], [12.4, 19.3, 2], [13.5, 24.1, 2], [13.6, 35.5, 2], [14.7, 34.6, 2], [15.2, 34.9, 2], [15.5, 27.6, 4], [15.9, 26.9, 2], [17.2, 26.5, 4], [18.0, 32.4, 2], [18.5, 34.8, 2], [20.8, 30.1, 2], [24.2, 41.2, 2], [26.2, 37.2, 2], [27.3, 38.2, 2], [31.6, 50.3, 2], [34.6, 48.5, 2], [306.6, 435.9, 8], [422.8, 601.8, 4]], "BEB_cross_section_Å²": {"10 eV": 0.323, "12 eV": 0.814, "15 eV": 2.3, "20 eV": 6.06, "30 eV": 12.0, "50 eV": 16.9, "70 eV": 18.0, "100 eV": 17.5, "200 eV": 13.9, "500 eV": 8.1, "1000 eV": 4.9}, "its_peak": {"eV": 74, "Å²": 18.0}, "BEB_rate_coefficient_for_Maxwellian_electrons_m³_per_s": {"kT = 2 eV": {"value": 5.1e-16, "with_the_methods'_highest_and_lowest_ionisation_energies": [4.8e-16, 5.7e-16]}, "kT = 3 eV": {"value": 3.6e-15, "with_the_methods'_highest_and_lowest_ionisation_energies": [3.5e-15, 3.8e-15]}, "kT = 5 eV": {"value": 2.3e-14, "with_the_methods'_highest_and_lowest_ionisation_energies": [2.2e-14, 2.3e-14]}, "kT = 10 eV": {"value": 1.2e-13, "with_the_methods'_highest_and_lowest_ionisation_energies": [1.2e-13, 1.2e-13]}}, "on_G₀W₀'s_levels": {"G₀W₀_levels_[binding_eV,kinetic_eV,electrons,make-up]": [[8.5, 44.9, 2, "79% N 2p"], [9.4, 45.2, 2, "58% N 2p"], [11.3, 26.0, 2, "43% H 1s, 20% C 2p"], [11.8, 19.2, 2, "53% H 1s, 34% Si 3p"], [12.7, 24.7, 2, "36% H 1s, 24% C 2p"], [12.7, 35.8, 2, "31% N 2p, 29% C 2p"], [13.7, 34.5, 2, "51% C 2p, 28% H 1s"], [14.2, 36.7, 2, "50% C 2p, 27% H 1s"], [14.6, 28.4, 4, "55% C 2p, 34% H 1s"], [14.9, 27.5, 2, "55% C 2p, 30% H 1s"], [15.9, 27.0, 4, "46% C 2p, 24% H 1s"], [16.4, 33.1, 2, "51% C 2p, 21% N 2p"], [17.0, 36.1, 2, "31% C 2p, 24% N 2p"], [18.7, 28.0, 2, "30% N 2p, 21% H 1s"], [21.5, 42.7, 2, "33% C 2s, 30% H 1s"], [23.1, 38.0, 2, "39% C 2s, 26% H 1s"], [23.9, 39.3, 2, "49% C 2s, 25% H 1s"], [26.9, 50.8, 2, "44% N 2s, 24% C 2p"], [29.3, 49.1, 2, "42% N 2s, 32% C 2s"], [280.5, 435.5, 8, "99% C 1s", "DFT's"], [391.7, 601.3, 4, "100% N 1s", "DFT's"]], "BEB_cross_section_Å²": {"10 eV": 0.308, "12 eV": 0.971, "15 eV": 2.93, "20 eV": 7.45, "30 eV": 14.0, "50 eV": 19.1, "70 eV": 20.1, "100 eV": 19.4, "200 eV": 15.2, "500 eV": 8.85, "1000 eV": 5.34}, "its_peak": {"eV": 72, "Å²": 20.1}, "BEB_rate_coefficient_for_Maxwellian_electrons_m³_per_s": {"kT = 2 eV": 5.8e-16, "kT = 3 eV": 4.3e-15, "kT = 5 eV": 2.7e-14, "kT = 10 eV": 1.4e-13}, "agreement": "Its first level, at 8.48 eV, is 4% above ωB97M-V's vertical ionisation energy. Its peak is 12% above that on Hartree–Fock's levels, and its rate at kT = 3 eV is 20% above theirs."}, "in_ωB97M-V": {"dipole_moment_D": 3.09, "mean_polarisability_Å³": 14.2}, "atoms_in_ωB97X-D3(BJ)_Å": "Si 0.000 0.000 0.000; H -0.837 -0.981 -0.756; H 1.287 0.129 -0.723; H -0.740 1.283 0.022; C -0.458 -2.047 1.948; N 0.136 -0.776 1.573; C 0.891 -0.023 2.451; C 1.109 -0.549 3.847; N 1.332 1.071 1.957; C 2.144 1.989 2.729; H -1.174 -1.944 2.781; H -1.006 -2.449 1.086; H 0.302 -2.793 2.238; H 1.721 0.138 4.442; H 0.145 -0.692 4.358; H 1.611 -1.528 3.815; H 3.089 1.531 3.074; H 2.408 2.850 2.098; H 1.613 2.381 3.616", "run_times": ["ωB97X-D3(BJ) relaxations of a neutral species, with its vibrations, and its single points in four functionals and with spin–orbit coupling, and its ions at that structure, its Hartree–Fock orbitals and its dipole in small fields, in PySCF (19 atoms): 568 s on 8 vCPUs (AMD EPYC).", "ωB97X-D3(BJ) single points of a neutral and its cation, with the neutral's Hartree–Fock orbitals and G0W0 levels, in PySCF (19 atoms): 154 s on 8 vCPUs (AMD EPYC)."]}